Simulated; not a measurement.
{"formula": "Y3Cu4Si2", "space_group": "P-62m", "property": "orbital make-up of the electronic states", "method": {"name": "r²SCAN, with Löwdin's projections of the states", "program": "our DFT code", "known_error": "In our tests on 61 crystals, our DFT code and VASP agreed within 0.05 eV on a centre and 1 point on a share nine times in ten, but another choice of orbitals often changes a share by 10 to 60% of itself, and typically moves a centre by 0.1 eV, or by 0.3 for an early metal's d and 0.7 for a metal's p."}, "notes": ["Our DFT code projects the states on free atoms' orbitals, made orthogonal by Löwdin's method, and our own script averages over energy, so counts and shares are approximate.", "A shell's centre is the mean energy of the middle 80% of its filled states, over all its element's atoms, and its marks are the means around their 10% and 90% points. Its count includes its share of the bonds, so a formally empty shell has one too.", "Energies are from the Fermi level, and states are counted down to −12 eV, or −17 for Y 4d and Si 3p. A shell may have gaps between its marks, so its centre is a mean and needn't be a level. Weight in a distant band can pull a mark far out, and the centre too.", "Densities of states are of both spins, and are converged to about 5%, except beside narrow peaks and in dips. Those at the Fermi level are averaged over about 0.1 eV, so beside a steep edge they take in its tail.", "The rest of the states lies in shells that aren't named, such as most elements' outer s, or in no orbital, as between the atoms. Most metals' empty p shells aren't projected on, so their neighbours' counts and shares take in part of that weight.", "The d shell of Y is wide enough to take in part of the neighbours' states, so its weight in the filled states and at the Fermi level can be too high."], "structure": {"cell": {"a": 6.734, "c": 4.103}, "sites": [["Y", "3f", 0.408, 0, 0], ["Cu", "1a", 0, 0, 0], ["Cu", "3g", 0.7598, 0, 0.5], ["Si", "2d", "1/3", "2/3", 0.5]], "relaxed_in": "r²SCAN", "starting_structure": "a calculated one from the Alexandria database"}, "values": {"filled_shells": {"Y 4d": {"electrons_per_atom": 2.3, "centre_eV": -2.23, "lower_mark_eV": -6.1, "upper_mark_eV": -0.3}, "Cu 3d": {"electrons_per_atom": 9.7, "centre_eV": -2.93, "lower_mark_eV": -3.7, "upper_mark_eV": -2.0}, "Si 3p": {"electrons_per_atom": 3.3, "centre_eV": -2.25, "lower_mark_eV": -4.4, "upper_mark_eV": -0.6}}, "states_at_the_fermi_level_per_eV_per_atom": 0.48, "mean_states_per_eV_per_atom_in_ranges_from_the_fermi_level": {"−1.5 to 0 eV": 0.64, "−0.3 to 0 eV": 0.59, "0 to 0.3 eV": 0.41, "0 to 1.5 eV": 0.34}, "shares_at_the_fermi_level_percent": {"Y 4d": 49, "Si 3p": 14, "Cu 3d": 12, "the rest": 24}, "states_at_the_fermi_level_per_eV_per_atom_of_its_element": {"Y 4d": 0.71, "Cu 3d": 0.13, "Si 3p": 0.31}}, "ground_state": {"method": "r²SCAN", "program": "our DFT code", "energy_above_hull_meV_per_atom": 81, "magnetic_order": "none"}, "notes_on_the_results": {"notes": ["Within 1.5 eV of the Fermi level the density of states, per eV and atom and averaged over about 0.1 eV, is highest (0.79) at −1.15 eV. Within 1.5 eV of the Fermi level it is lowest (0.30) at +0.90 eV.", "The remaining notes are on the crystal's structure and ground state.", "Another structure of this formula, one from Alexandria in space group C2/m, lies 55 meV per atom below the crystal."]}, "run_times": {"this_property": ["Our DFT code, r²SCAN single point with density of states (9 atoms, 324 k-points, 1,936-point k-mesh for the density of states): 1.8 min on 4 vCPUs (Intel Xeon)."]}}